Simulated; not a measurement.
{"formula": "CeCuSn", "space_group": "P6_3/mmc", "property": "magnetic ground state among collinear orders", "method": {"name": "r²SCAN", "program": "dft", "known_error": "On compounds of Ce, Yb and the actinides in our tests, it told rightly whether a magnet has a net moment or is an antiferromagnet in 29 of 41, and gave moments to 30 of 43 that have no magnetic order."}, "notes": ["The moments are spins alone, and a site's is that within a sphere whose radius is about 0.4 of its atom's shortest bond.", "The values with spin–orbit coupling rest on a further run, with no atom moved and the spins started along c. All the others leave it out. A small change in Ce's spin doesn't show that the coupling matters little.", "The polarisation is averaged over about 0.1 eV.", "A real form can lie above another if it is made at high pressure or temperature. DFT can also misrank two forms, as r²SCAN puts rutile above anatase, and hcp Co above bcc.", "r²SCAN leaves the 4f electron of trivalent Ce at the Fermi level, which can make an insulator a metal. A partly filled 4f shell has several states in r²SCAN, and a calculation can end in one that is up to 0.1 eV per atom above the lowest.", "r²SCAN can give a metal moments that are too large, or that the real one lacks, and can choose the wrong order.", "The moment on Ce is the spin alone, without the orbital moment, which opposes the spin and is usually larger."], "caution": "Some of these results are doubtful; see the notes after them.", "values": {"magnetic_order": "ferromagnetic", "kind_of_order_is_decided_in_this_method": false, "net_moment_μB_per_formula_unit": 1.04, "magnetisation_T": 0.17, "site_moments_μB": {"Ce": 1.02}, "spin_polarisation_at_fermi_level_percent": 43, "with_spin_orbit": {"sizes_of_spin_moments_μB": {"Ce": 1.0}, "net_spin_moment_μB_per_formula_unit": 1.03}, "without_it_on_the_same_k_points": {"sizes_of_spin_moments_μB": {"Ce": 1.02}, "net_spin_moment_μB_per_formula_unit": 1.04}, "list_of_orders": [{"order": "spins opposed in none of the Ce–Ce pairs at 4.04 Å and 2/3 at 4.55 Å", "energy_meV_per_magnetic_atom": -4.3}, {"order": "spins opposed in none of the Ce–Ce pairs at 4.04 Å and 1/3 at 4.55 Å", "energy_meV_per_magnetic_atom": -1.6}, {"order": "parallel spins", "energy_meV_per_magnetic_atom": 0}, {"order": "spins opposed in half of the Ce–Ce pairs at 4.04 Å and none at 4.55 Å", "energy_meV_per_magnetic_atom": 0.2}, {"order": "spins opposed in all of the Ce–Ce pairs at 4.04 Å and 2/3 at 4.55 Å", "energy_meV_per_magnetic_atom": 12.3}]}, "measured": ["The measured magnetic order is antiferromagnetic, at 5 K, by magnetisation and specific heat, on a polycrystal (Sebastian et al., arXiv:cond-mat/0612225, 2006).", "A real order can be non-collinear, or repeat over a longer distance than any of the few arrangements that are calculated.", "Measured: saturation moment per atom 0.3333 μB (in a saturating field, 5 K, VSM magnetisation at 80 kOe)."], "structure": {"cell": {"a": 4.533, "c": 8.24}, "sites": [["Ce", "2a", 0, 0, 0], ["Cu", "2c", "1/3", "2/3", 0.25], ["Sn", "2d", "1/3", "2/3", 0.75]], "relaxed_in": "r²SCAN", "starting_structure": "a calculated one from the Materials Project"}, "ground_state": {"method": "r²SCAN", "program": "dft", "energy_above_hull_meV_per_atom": 9}, "notes_on_the_results": {"notes": ["By their coarse meshes of k-points, the list's energies can be several meV off.", "The crystal lies 9 meV per atom above another structure of this formula, one from OQMD in space group F-43m.", "The magnetic order is undecided, since the lowest states are too close to rank with confidence. One of them has opposed spins and no net moment, and the values are for another.", "This is the lowest state found from eight collinear starts. The list's distances and energies, per Ce, are from rougher runs with fewer k-points, on the structure to which parallel spins first relaxed. With the two compared states relaxed and with the full k-points, the best other state lies 3.4 meV per Ce higher. The list leaves out further states, from +8.0 up."]}}